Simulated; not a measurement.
{"formula": "TbZrSb", "space_group": "I4/mmm", "property": "Bader charges", "method": {"name": "r²SCAN+rVV10, with Bader's analysis of the density", "program": "our DFT code", "known_error": "In our tests on ten compounds of lanthanides with 4f in the core, our DFT code's charge on the lanthanide was 0.03 to 0.08 e higher than VASP's, and no other element's differed by more."}, "notes": ["A Bader charge is not an oxidation state: in a salt it's usually smaller, and in an alloy it also counts how the atoms share the space.", "Our own script averages the atoms' charges, and gives any maximum of the density on a bond between two like atoms of a non-metal or metalloid to those atoms.", "Electrons between the atoms, as in an electride, count as an atom's unless the density has a maximum there.", "The values leave out spin–orbit coupling.", "The remaining notes are on the crystal's structure and ground state.", "Tb is calculated as trivalent, with its 4f electrons held in the core, so their moment and levels are left out. Its PAW file is pslibrary's, regenerated with an added f projector that was set by agreement with VASP.", "The ground state's values with spin–orbit coupling are our DFT code's without it, plus the changes that VASP finds in r²SCAN, since our DFT code can't add it with our PAW files that hold 4f electrons in the core."], "values": {"mean_charges_e": {"Tb": 1.34, "Zr": 0.58, "Sb": -1.92}, "mean_basin_volumes_Å3": {"Tb": 19.9, "Zr": 20.2, "Sb": 35.3}}, "structure": {"cell": {"a": 4.258, "c": 16.629}, "sites": [["Tb", "4e", 0, 0, 0.177], ["Zr", "4c", 0, 0.5, 0], ["Sb", "4e", 0, 0, 0.3675]], "relaxed_in": "r²SCAN+rVV10", "starting_structure": "a calculated one from the Materials Project"}, "ground_state": {"method": "r²SCAN+rVV10", "program": "our DFT code", "energy_above_hull_meV_per_atom": 0, "magnetic_order_without_4f_moments": "none"}, "run_times": {"this_property": ["Our DFT code, r²SCAN+rVV10 single point with Bader charges (6 atoms, 576 k-points): 20 s on 4 vCPUs (AMD EPYC)."]}}